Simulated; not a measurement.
{"series": "O, at the dangling bond that H113 leaves in a stack of SiO₂ on Si(001) (model 3), and in stacks of the same bonding, by the channel's share of Ge", "what_changes": "the channel's share of Ge", "about": "These values are gathered from the members' own records, and the series may have further members that aren't given here. A pair of members is compared in the methods that have both. The methods disagree on it if two put it in opposite orders, each by more than any stated margin, and it's otherwise too close to tell if one is within that margin. Signs are counted likewise. A percentage is null where the mean size is within the margin. Agreement between methods doesn't show that they're right.", "quantities": [{"quantity": "the binding energy against the free atoms or radicals, in eV, with the Fermi level at mid-gap in the material that each member names", "methods_and_checks": [{"for": ["25%: a dangling bond on Si, backed by three O, with Si₀.₇₅Ge₀.₂₅"], "about": "Plane-wave PAW DFT, with waves that fade out about a cutoff of 510 eV and end at 561, the one k-point (¼, ¼, ¼) and 0.01 eV of Gaussian smearing. The meta-GGA r²SCAN and the screened hybrid HSE06 each relaxed all the atoms, at a fixed lattice. The learned potential PET-MAD proposed the forms. Each defect is in its lowest held charge, and a group such as OH is whole unless a note says otherwise. A layer's band edges are calculated apart, in the same functional on a k-mesh, and lined up by the potential at its inner atoms. They are the bulk material's, and lack a thin layer's confinement, though a monolayer's are those of the lone sheet. A crystal's have r²SCAN's shift from spin–orbit coupling, which nothing else has, and a glass's lie in the tails of its bands. Against 10 measured activation energies of H₂'s reaction with dangling bonds and of the H's loss, with zero-point terms, HSE06 was 0.35 eV off on average (16% of their size). That missed our marks, but beat predicting no change between like cases. The others' mean misses were: HISS 0.36 eV (17%), r²SCAN 0.39 eV (18%). At the Si and Ge of a channel, its barriers counted from H₂ in the gas were on average 0.33 eV too low (21%), and its energies to free an H atom 0.48 eV too high (18%). Some of the measured barriers count from H₂ dissolved in the oxide, which could move that first error by 0.1 eV (6%) either way. Those are all in Si, SiGe, SiC or SiO₂, and no other material's, passivant's or step's energy was checked. r²SCAN's anharmonic X–H stretches were on average 2.6% from 12 measured ones, some of them on free surfaces. That failed our check, as it did no better between like cases than predicting no change. Against 10 measured levels of dangling bonds at Si and SiC under SiO₂, HSE06 was 0.58 eV off on average (28% of the gap). That failed our check, as it did no better between like cases than predicting no change. On Si its +1/0 levels were on average 0.31 eV too low (28%), and its 0/−1 levels 0.13 eV too high (12%). On SiC those of a C adatom over a second-layer C, which may not be the measured centre, were 2.01 eV too high (62%). Against 46 measured levels of main-group defects in bulk crystals, placed in the middle of such stacks' channels, HSE06 gave a value for 43, and was 0.13 eV off on average (7% of the gap). That missed our marks, but beat predicting no change between like cases. Against 24 measured levels of transition metals placed likewise, HSE06 was 0.18 eV off on average (13% of the gap). That passed our check. Against 9 measured levels in insulators, which are less surely assigned, HSE06 gave a value for 7, and was 0.54 eV off on average (8% of the insulator's calculated gap), mostly too low. That missed our marks, but beat predicting no change between like cases. Against 36 measured valence offsets at insulators, HSE06 was 0.73 eV off on average (36% of their size), mostly too low. That missed our marks, but beat predicting no change between like cases. HSE06's isotropic hyperfine couplings were a median of 22% from 9 measured ones. That missed our marks, but beat predicting no change between like cases. On SiO₂ on strained Si₀.₇₅Ge₀.₂₅(001): The disorder of so small a cell leaves a built-in field of about 0.5 V/nm in the film, in HSE06, which shifts its levels with depth. The alloy's order has two planes of pure Si and two of half Ge in turn, which a trend with depth will follow. The three planes beside interface 2 have no Ge."}, {"for": ["50%: a dangling bond on Si, backed by three O, with Si₀.₅Ge₀.₅"], "about": "Plane-wave PAW DFT, with waves that fade out about a cutoff of 510 eV and end at 561, the one k-point (¼, ¼, ¼) and 0.01 eV of Gaussian smearing. The meta-GGA r²SCAN and the screened hybrid HSE06 each relaxed all the atoms, at a fixed lattice. The learned potential PET-MAD proposed the forms. Each defect is in its lowest held charge, and a group such as OH is whole unless a note says otherwise. A layer's band edges are calculated apart, in the same functional on a k-mesh, and lined up by the potential at its inner atoms. They are the bulk material's, and lack a thin layer's confinement, though a monolayer's are those of the lone sheet. A crystal's have r²SCAN's shift from spin–orbit coupling, which nothing else has, and a glass's lie in the tails of its bands. Against 10 measured activation energies of H₂'s reaction with dangling bonds and of the H's loss, with zero-point terms, HSE06 was 0.35 eV off on average (16% of their size). That missed our marks, but beat predicting no change between like cases. The others' mean misses were: HISS 0.36 eV (17%), r²SCAN 0.39 eV (18%). At the Si and Ge of a channel, its barriers counted from H₂ in the gas were on average 0.33 eV too low (21%), and its energies to free an H atom 0.48 eV too high (18%). Some of the measured barriers count from H₂ dissolved in the oxide, which could move that first error by 0.1 eV (6%) either way. Those are all in Si, SiGe, SiC or SiO₂, and no other material's, passivant's or step's energy was checked. r²SCAN's anharmonic X–H stretches were on average 2.6% from 12 measured ones, some of them on free surfaces. That failed our check, as it did no better between like cases than predicting no change. Against 10 measured levels of dangling bonds at Si and SiC under SiO₂, HSE06 was 0.58 eV off on average (28% of the gap). That failed our check, as it did no better between like cases than predicting no change. On Si its +1/0 levels were on average 0.31 eV too low (28%), and its 0/−1 levels 0.13 eV too high (12%). On SiC those of a C adatom over a second-layer C, which may not be the measured centre, were 2.01 eV too high (62%). Against 46 measured levels of main-group defects in bulk crystals, placed in the middle of such stacks' channels, HSE06 gave a value for 43, and was 0.13 eV off on average (7% of the gap). That missed our marks, but beat predicting no change between like cases. Against 24 measured levels of transition metals placed likewise, HSE06 was 0.18 eV off on average (13% of the gap). That passed our check. Against 9 measured levels in insulators, which are less surely assigned, HSE06 gave a value for 7, and was 0.54 eV off on average (8% of the insulator's calculated gap), mostly too low. That missed our marks, but beat predicting no change between like cases. Against 36 measured valence offsets at insulators, HSE06 was 0.73 eV off on average (36% of their size), mostly too low. That missed our marks, but beat predicting no change between like cases. HSE06's isotropic hyperfine couplings were a median of 22% from 9 measured ones. That missed our marks, but beat predicting no change between like cases. For SiO₂ on strained Si₀.₅Ge₀.₅(001), the HSE06 barrier for electrons from Si₀.₅Ge₀.₅ into amorphous SiO₂, as a mean over its interfaces, is 0.70 eV (23%) under one laboratory's measurement. On SiO₂ on strained Si₀.₅Ge₀.₅(001): The disorder of so small a cell leaves a built-in field of about 0.5 V/nm in the film, in HSE06, which shifts its levels with depth."}], "members": [{"member": "25%: a dangling bond on Si, backed by three O, with Si₀.₇₅Ge₀.₂₅", "note": "At mid-gap HSE06 has the charge 0 when bare, and −1 with the passivant. The stack was built round an H atom at this site, so a larger passivant may have less room than one that was there as the insulator grew. In HSE06 the passivant isn't only a cap, as it also bonds to other atoms: in charge −1, Si121. Such a charge's energies aren't those of one bond. Bare: In r²SCAN the search found a lower electronic state for charge −1, whose energy is given without a relaxation of its own. Bare: In charge 0 the atoms ended in different forms in HSE06 and r²SCAN, so part of their difference is one of structure.", "HSE06": 5.95, "HISS": 5.81, "r²SCAN": 6.26}, {"member": "50%: a dangling bond on Si, backed by three O, with Si₀.₅Ge₀.₅", "note": "At mid-gap HSE06 has the charge 0 when bare, and −1 with the passivant. The stack was built round an H atom at this site, so a larger passivant may have less room than one that was there as the insulator grew. In HSE06 the passivant isn't only a cap, as it also bonds to other atoms: in charge −1, Si121. Such a charge's energies aren't those of one bond.", "HSE06": 7.4, "HISS": 7.41, "r²SCAN": 7.72}], "agreement": {"margin": 0.05, "all methods": {"on_each_member's_sign": {"agree": 2, "disagree": 0}, "on_each_pair's_order": {"agree": 1, "disagree": 0}}, "HISS against HSE06": {"on_each_member's_sign": {"agree": 2, "disagree": 0}, "on_each_pair's_order": {"agree": 1, "disagree": 0}, "mean_difference": -0.065, "mean_absolute_difference_as_percent_of_the_mean_size": 1.1, "mean_absolute_difference_in_changes_between_members_as_percent_of_their_mean_size": 10.3}, "r²SCAN against HSE06": {"on_each_member's_sign": {"agree": 2, "disagree": 0}, "on_each_pair's_order": {"agree": 1, "disagree": 0}, "mean_difference": 0.315, "mean_absolute_difference_as_percent_of_the_mean_size": 4.7, "mean_absolute_difference_in_changes_between_members_as_percent_of_their_mean_size": 0.7}}}, {"quantity": "the energy that passivation takes up, in eV, with atoms exchanged with their elements and the Fermi level at mid-gap in the material that each member names", "methods_and_checks": [{"for": ["25%: a dangling bond on Si, backed by three O, with Si₀.₇₅Ge₀.₂₅"], "about": "Plane-wave PAW DFT, with waves that fade out about a cutoff of 510 eV and end at 561, the one k-point (¼, ¼, ¼) and 0.01 eV of Gaussian smearing. The meta-GGA r²SCAN and the screened hybrid HSE06 each relaxed all the atoms, at a fixed lattice. The learned potential PET-MAD proposed the forms. Each defect is in its lowest held charge, and a group such as OH is whole unless a note says otherwise. A layer's band edges are calculated apart, in the same functional on a k-mesh, and lined up by the potential at its inner atoms. They are the bulk material's, and lack a thin layer's confinement, though a monolayer's are those of the lone sheet. A crystal's have r²SCAN's shift from spin–orbit coupling, which nothing else has, and a glass's lie in the tails of its bands. Against 10 measured activation energies of H₂'s reaction with dangling bonds and of the H's loss, with zero-point terms, HSE06 was 0.35 eV off on average (16% of their size). That missed our marks, but beat predicting no change between like cases. The others' mean misses were: HISS 0.36 eV (17%), r²SCAN 0.39 eV (18%). At the Si and Ge of a channel, its barriers counted from H₂ in the gas were on average 0.33 eV too low (21%), and its energies to free an H atom 0.48 eV too high (18%). Some of the measured barriers count from H₂ dissolved in the oxide, which could move that first error by 0.1 eV (6%) either way. Those are all in Si, SiGe, SiC or SiO₂, and no other material's, passivant's or step's energy was checked. r²SCAN's anharmonic X–H stretches were on average 2.6% from 12 measured ones, some of them on free surfaces. That failed our check, as it did no better between like cases than predicting no change. Against 10 measured levels of dangling bonds at Si and SiC under SiO₂, HSE06 was 0.58 eV off on average (28% of the gap). That failed our check, as it did no better between like cases than predicting no change. On Si its +1/0 levels were on average 0.31 eV too low (28%), and its 0/−1 levels 0.13 eV too high (12%). On SiC those of a C adatom over a second-layer C, which may not be the measured centre, were 2.01 eV too high (62%). Against 46 measured levels of main-group defects in bulk crystals, placed in the middle of such stacks' channels, HSE06 gave a value for 43, and was 0.13 eV off on average (7% of the gap). That missed our marks, but beat predicting no change between like cases. Against 24 measured levels of transition metals placed likewise, HSE06 was 0.18 eV off on average (13% of the gap). That passed our check. Against 9 measured levels in insulators, which are less surely assigned, HSE06 gave a value for 7, and was 0.54 eV off on average (8% of the insulator's calculated gap), mostly too low. That missed our marks, but beat predicting no change between like cases. Against 36 measured valence offsets at insulators, HSE06 was 0.73 eV off on average (36% of their size), mostly too low. That missed our marks, but beat predicting no change between like cases. HSE06's isotropic hyperfine couplings were a median of 22% from 9 measured ones. That missed our marks, but beat predicting no change between like cases. On SiO₂ on strained Si₀.₇₅Ge₀.₂₅(001): The disorder of so small a cell leaves a built-in field of about 0.5 V/nm in the film, in HSE06, which shifts its levels with depth. The alloy's order has two planes of pure Si and two of half Ge in turn, which a trend with depth will follow. The three planes beside interface 2 have no Ge."}, {"for": ["50%: a dangling bond on Si, backed by three O, with Si₀.₅Ge₀.₅"], "about": "Plane-wave PAW DFT, with waves that fade out about a cutoff of 510 eV and end at 561, the one k-point (¼, ¼, ¼) and 0.01 eV of Gaussian smearing. The meta-GGA r²SCAN and the screened hybrid HSE06 each relaxed all the atoms, at a fixed lattice. The learned potential PET-MAD proposed the forms. Each defect is in its lowest held charge, and a group such as OH is whole unless a note says otherwise. A layer's band edges are calculated apart, in the same functional on a k-mesh, and lined up by the potential at its inner atoms. They are the bulk material's, and lack a thin layer's confinement, though a monolayer's are those of the lone sheet. A crystal's have r²SCAN's shift from spin–orbit coupling, which nothing else has, and a glass's lie in the tails of its bands. Against 10 measured activation energies of H₂'s reaction with dangling bonds and of the H's loss, with zero-point terms, HSE06 was 0.35 eV off on average (16% of their size). That missed our marks, but beat predicting no change between like cases. The others' mean misses were: HISS 0.36 eV (17%), r²SCAN 0.39 eV (18%). At the Si and Ge of a channel, its barriers counted from H₂ in the gas were on average 0.33 eV too low (21%), and its energies to free an H atom 0.48 eV too high (18%). Some of the measured barriers count from H₂ dissolved in the oxide, which could move that first error by 0.1 eV (6%) either way. Those are all in Si, SiGe, SiC or SiO₂, and no other material's, passivant's or step's energy was checked. r²SCAN's anharmonic X–H stretches were on average 2.6% from 12 measured ones, some of them on free surfaces. That failed our check, as it did no better between like cases than predicting no change. Against 10 measured levels of dangling bonds at Si and SiC under SiO₂, HSE06 was 0.58 eV off on average (28% of the gap). That failed our check, as it did no better between like cases than predicting no change. On Si its +1/0 levels were on average 0.31 eV too low (28%), and its 0/−1 levels 0.13 eV too high (12%). On SiC those of a C adatom over a second-layer C, which may not be the measured centre, were 2.01 eV too high (62%). Against 46 measured levels of main-group defects in bulk crystals, placed in the middle of such stacks' channels, HSE06 gave a value for 43, and was 0.13 eV off on average (7% of the gap). That missed our marks, but beat predicting no change between like cases. Against 24 measured levels of transition metals placed likewise, HSE06 was 0.18 eV off on average (13% of the gap). That passed our check. Against 9 measured levels in insulators, which are less surely assigned, HSE06 gave a value for 7, and was 0.54 eV off on average (8% of the insulator's calculated gap), mostly too low. That missed our marks, but beat predicting no change between like cases. Against 36 measured valence offsets at insulators, HSE06 was 0.73 eV off on average (36% of their size), mostly too low. That missed our marks, but beat predicting no change between like cases. HSE06's isotropic hyperfine couplings were a median of 22% from 9 measured ones. That missed our marks, but beat predicting no change between like cases. For SiO₂ on strained Si₀.₅Ge₀.₅(001), the HSE06 barrier for electrons from Si₀.₅Ge₀.₅ into amorphous SiO₂, as a mean over its interfaces, is 0.70 eV (23%) under one laboratory's measurement. On SiO₂ on strained Si₀.₅Ge₀.₅(001): The disorder of so small a cell leaves a built-in field of about 0.5 V/nm in the film, in HSE06, which shifts its levels with depth."}], "members": [{"member": "25%: a dangling bond on Si, backed by three O, with Si₀.₇₅Ge₀.₂₅", "note": "At mid-gap HSE06 has the charge 0 when bare, and −1 with the passivant. The stack was built round an H atom at this site, so a larger passivant may have less room than one that was there as the insulator grew. In HSE06 the passivant isn't only a cap, as it also bonds to other atoms: in charge −1, Si121. Such a charge's energies aren't those of one bond. Bare: In r²SCAN the search found a lower electronic state for charge −1, whose energy is given without a relaxation of its own. Bare: In charge 0 the atoms ended in different forms in HSE06 and r²SCAN, so part of their difference is one of structure.", "HSE06": -3.23, "HISS": -3.28, "r²SCAN": -3.43}, {"member": "50%: a dangling bond on Si, backed by three O, with Si₀.₅Ge₀.₅", "note": "At mid-gap HSE06 has the charge 0 when bare, and −1 with the passivant. The stack was built round an H atom at this site, so a larger passivant may have less room than one that was there as the insulator grew. In HSE06 the passivant isn't only a cap, as it also bonds to other atoms: in charge −1, Si121. Such a charge's energies aren't those of one bond.", "HSE06": -4.68, "HISS": -4.88, "r²SCAN": -4.89}], "agreement": {"margin": 0.05, "all methods": {"on_each_member's_sign": {"agree": 2, "disagree": 0}, "on_each_pair's_order": {"agree": 1, "disagree": 0}}, "HISS against HSE06": {"on_each_member's_sign": {"agree": 2, "disagree": 0}, "on_each_pair's_order": {"agree": 1, "disagree": 0}, "mean_difference": -0.125, "mean_absolute_difference_as_percent_of_the_mean_size": 3.2, "mean_absolute_difference_in_changes_between_members_as_percent_of_their_mean_size": 10.3}, "r²SCAN against HSE06": {"on_each_member's_sign": {"agree": 2, "disagree": 0}, "on_each_pair's_order": {"agree": 1, "disagree": 0}, "mean_difference": -0.205, "mean_absolute_difference_as_percent_of_the_mean_size": 5.2, "mean_absolute_difference_in_changes_between_members_as_percent_of_their_mean_size": 0.7}}}]}